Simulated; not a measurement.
{"formula": "MgS", "space_group": "F-43m", "property": "point defect", "of": {"defect": "N on S's site"}, "method": {"name": "r²SCAN supercell at one k-point, searched from several starting structures in PBEsol, corrected for its size, and set against HSE06's band edges", "program": "VASP 6.6.1, with our DFT code for the band edges and the permittivity, and pydefect 0.10.1 for the correction", "known_error": "Twenty-four acceptors' levels were 0.26 eV from measured ones on average, and mostly too deep; formation energies were 0.5 eV off for Schottky and Frenkel pairs, nearly all in halides, and a like calculation of neutral oxygen vacancies was 0.8 eV off."}, "notes": ["Aligned by the mean electrostatic potential, HSE06's valence-band top lies 0.44 eV below r²SCAN's, and its conduction-band bottom 0.04 eV below r²SCAN's, whose gap is 4.13 eV with the supercell's settings. Unless it is said below, a deep level stays put while those edges move, so its depth changes by that edge's shift.", "The remaining notes are on the crystal's structure and ground state.", "The gap in r²SCAN is typically 20 to 30% too narrow, by our tests."], "caution": "Some of these results are doubtful; see the notes after them.", "structure": {"cell": {"a": 5.663}, "sites": [["Mg", "4a", 0, 0, 0], ["S", "4c", 0.25, 0.25, 0.25]], "relaxed_in": "r²SCAN", "starting_structure": "a calculated one from the Open Quantum Materials Database"}, "values": {"host_band_gap_eV": 4.53, "stable_charges": [2, 0, -1], "further_charges_may_be_stable": true, "transition_levels": [{"charges": "+2/0", "above_valence_band_eV": 0.46, "below_conduction_band_eV": 4.06}, {"charges": "0/-1", "above_valence_band_eV": 1.41, "below_conduction_band_eV": 3.11}], "formation_energy_with_fermi_level_at_valence_band_top_eV": {"+3": null, "+2": 1.63, "+1": 2.12, "0": 2.55, "-1": 3.97}, "formation_energy_with_fermi_level_in_mid_gap_eV": 1.7, "growth_for_these_energies": {"favours_the_defect": "most", "chemical_potentials_from_elements_at_0_K_eV": {"N": -1.03, "S": -2.44}, "in_equilibrium_with": ["N₂ gas at 1000 K and 1 bar", "solid Mg₃N₂ from the Materials Project"]}, "unpaired_electrons": {"+2": 1, "0": 1, "-1": 0}, "capture_of_a_carrier": {"charge_before": 0, "captures": "electron", "zero_phonon_line_eV": 3.11, "relaxation_energy_eV": 0.91, "mean_phonon_energy_meV": 42, "huang_rhys_factor": 21.3, "classical_barrier_to_nonradiative_capture_eV": 1.34, "emission_peak_if_radiative_eV": 2.21, "emission_width_at_300_K_eV": 0.56}}, "ground_state": {"method": "r²SCAN", "program": "our DFT code", "energy_above_hull_meV_per_atom": 31, "magnetic_order": "none"}, "notes_on_the_results": {"notes": ["Charges from +3 to −1 were calculated, in a supercell of 54 atoms whose images lie 12.0 Å apart. There, at one mean-value k-point, away from Γ, VASP relaxed 19 defect structures with PBEsol, and then, with r²SCAN, the best at each charge that the defect held. A relaxation stops, often at its first step in the second functional, once it is predicted to gain under 4 meV more in the first or 8 meV in the second, and that gain is counted. One that runs out of steps may have up to 50 meV left. The size correction (after Kumagai and Oba) uses a static permittivity of 6.2.", "The level (+2/0) takes more than one electron at once, but there the charge +1 lies 0.02 eV higher, so near that a negative U isn't shown.", "At a charge of −1, it has 4 Mg at 2.04 Å, where S had 4 Mg at 2.45 Å. At a charge of 0, with one unpaired electron and 81% of the atoms' spin on one N, it has 4 Mg at 2.16 to 2.22 Å, where S had 4 Mg at 2.45 Å. At a charge of +2, with one unpaired electron and 87% of the atoms' spin on one N and one S, it has 1 S at 1.69 Å and 3 Mg at 2.21 to 2.30 Å, where S had 4 Mg at 2.45 Å (of which 1 Mg is now 4.07 Å away), and lies 1.2 Å off the site, and one S atom has moved 1.3 Å towards the defect's site.", "At a charge of +3 it or the atoms near it can rearrange, but the best such structure that was found didn't come out stable: it has 1 S at 1.67 Å and 3 Mg at 2.11 to 2.22 Å, where S had 4 Mg at 2.45 Å (of which 1 Mg is now 3.97 Å away), and lies 1.0 Å off the site, and one S atom has moved 1.9 Å towards the defect's site, and two S have formed a bond of 2.17 Å.", "At a charge of 0 the defect can capture an electron from the conduction-band bottom, which frees 3.11 eV. The atoms then move, by 2.1 amu^½ Å in mass-weighted distance, and give 0.91 eV to phonons, so the emission peaks at 2.21 eV. Of that relaxation, 0.21 eV is the correction for the cell's size, mostly for the ions' polarisation beyond it. The motion and its forces are only those within the cell. By the forces that set off that motion, the phonons' mean energy is 42 meV, and so the Huang–Rhys factor is 21. That makes the band 0.46 eV wide at half its height in the cold, and 0.56 eV at 300 K. The two states' parabolas cross 1.3 eV up, which is the classical barrier to capture without light. Any error in HSE06's gap passes into these energies. Stiff modes rule the phonons' mean energy, so the Huang–Rhys factor is a lower bound. In our tests in GaN, this method's emission peaks were 0.15 to 0.9 eV too low.", "Where this defect's charge is +3, +2 or +1, an atom has left its site, or a carrier lies some way off, so the defect has no clear centre. The size correction's point charge is then put at whichever of several places, among the defect's parts, makes the correction largest. One point charge describes so extended a defect only roughly, so those energies and their levels are less sure.", "N₂ is taken as no richer than at 1000 K and 1 bar, and all else is at 0 K. With the Fermi level less than 0.56 eV below the conduction-band bottom its energy is below zero, so it would form until it had pushed the Fermi level back.", "The size correction reaches 2.4 eV, so the energy at a charge of +3 is less sure. Only the nearest neighbours are listed, so longer bonds may be left out. HSE06 often makes so wide a gap too narrow, by a few tenths of an eV or, in the widest, by over 2 eV, so levels may lie further from one edge or both than is given, and one just inside the true gap may be missed. The edges' error also passes into the formation energies of charged states, and of those with a shallow or localised carrier.", "At one or more charges, the potentials at the distant atoms, on which the correction for the supercell's size is aligned, disagree among themselves. So that correction is unusually uncertain there, and the values that it's likeliest to spoil aren't given.", "The remaining notes are on the crystal's structure and ground state.", "The crystal lies 31 meV per atom above another structure of this formula, a measured one (COD 9008672) in space group Fm-3m."]}, "run_times": {"this_property": ["Our DFT code, r²SCAN single point (2 atoms, 6×6×6 k-mesh): 3 s on 4 vCPUs (Intel Xeon Platinum 8488C).", "Our DFT code, HSE06 single point with band energies (2 atoms, 5×5×5 k-mesh, bands at 2 k-points): 6 s on 16 vCPUs (AMD EPYC).", "Our DFT code, r²SCAN single point with band energies (2 atoms, 7×7×7 k-mesh, bands at 4 k-points): 3 s on 4 vCPUs (AMD EPYC 9R45).", "Our DFT code, r²SCAN DFPT Γ-point phonons, permittivity and Born charges with their ground state (2 atoms, 6×6×6 k-mesh, further k-points of its own for the field's response): 6 s on 4 vCPUs (Intel Xeon 6975P-C).", "pydefect, finite-size charge corrections, 22 runs: 2 to 3 s each on 4 vCPUs (AMD EPYC), summing to 48 s.", "Its runs, timed or not, include those on the perfect crystal, and any on an element, but not those behind its hull of competing phases."]}}